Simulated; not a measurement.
{"film": "TiSi2", "face": "C54-TiSi₂(131)", "precursor": "Ti(N(CH3)2)4", "co_reactants": ["SiHCl3", "H2"], "about": "A calculated cycle of thermal atomic layer deposition (ALD), in growth on one face of the film itself, so it says nothing of nucleation on another material. Its values are calculated, and use a measurement only where they say so. The precursor and the process may never have been tried, and volatility wasn't calculated. * marks an adsorbed species, (g) a gas and (s) a solid. Formulas show which atoms are joined, and no multiple bonds.", "caveat": "In rev-vdW-DF2's tests of this slab with Cl, CO and an adatom, a finer k-mesh than the energies' moved an energy of adsorption by up to 0.01 eV (0.8%), a wider cell (where the site was the same) by 0.008 eV (0.5%), and more held layers by 0.01 eV (0.7%), where the percentages are of those energies' mean size. By rev-vdW-DF2's static energies this ending would take up more Si even at the film's Si-poor limit, so a lone fragment here binds to a face that would probably be partly covered. The film is taken to be this form of the crystal, though it may grow in another, or be amorphous.", "series": ["Thermal ALD on C54-TiSi₂(131) with SiHCl3 and then H2, in which the metal's precursor changes", "Thermal ALD on C54-TiSi₂(131) from Ti(N(CH3)2)4, in which the co-reactant changes", "Thermal ALD from Ti(N(CH3)2)4 and SiHCl3 and then H2, in which the film or its face changes"], "conditions": "Ti(N(CH3)2)4 at 10 Pa for 2 s, then SiHCl3 at 100 Pa for 10 s, then H2 at 100 Pa for 10 s, each followed by 5 s in vacuum.", "method": {"slab": "The slab was cut from the crystal at rev-vdW-DF2's lattice (a = 4.805, b = 8.267, c = 8.541 Å), and is 7.5 Å thick, with its lowest 50% of atoms held and Si and Ti outermost. In rev-vdW-DF2 its surface energy is 10% above that of the lowest face that was tried, (111), at chemical potentials midway between those of the film's equilibria with its two neighbouring solids.", "dft": "Plane-wave PAW DFT in our DFT code. Each adsorbed fragment and each step was calculated alone on a slab about 11 to 14 Å wide. Learned potentials proposed poses and paths, and rev-vdW-DF2 gave the structures and the adsorbates' harmonic vibrations. r²SCAN+rVV10, optB88-vdW and RPBE are single points on those. optB88-vdW is close kin to rev-vdW-DF2, so their agreement shows little. RPBE has no dispersion, and can leave a molecule unbound on those structures, which acts as a false barrier to its landing, so its kinetics means little for bulky precursors.", "network": "The steps were listed by rule: the loss of each ligand, the scissions of small fragments, chosen transfers of H and of ligands, and the ways to volatile products. A step outside that list may be faster. A metal complex or silane that any of our cycles doses is taken only in the pose in which it lands, even where a step makes it on the face. Some have a form that is lower by 0.2 to about 2 eV, so such a step can be far too slow. A larger ligand breaks down only by the one or two routes that a rough search with the learned potential PET-MAD found easiest, and takes H in one order. That choice matters: for one Ru precursor, adding other cycles' carbon fragments cut the growth 7 to 600 times, and the precursor's own deposition thousands of times.", "rates": "Harmonic transition-state theory, on the adsorbates' own modes less a saddle's lowest, with those under 50 cm⁻¹ raised to that, and ideal gases with their full entropy. There's no tunnelling, and equivalent paths count once. Diffusion and a molecule's landing in its adsorbed state are assumed to have no barrier. An atom joins or leaves a solid, with no barrier, as a bare adatom. On a flat face a lone one usually lies well above the solid, so the last ligand may leave more easily at a real step or island. A metal atom can also do so with one of the face's O, as at a kink, and in a further run with one halogen. Either can give etching, which may or may not be real. Where DFT's layers of a compound film's own elements, or of Al or Zn, gather into islands, atoms also pass straight between those and the solids, which can speed etching as well as growth, though a step's values are a lone adatom's. Other atoms first have to leave theirs.", "simulation": "Our own mean-field rate equations, with 15 sites a nm² and nothing fitted to measurements, ran from the clean face for up to 100 cycles. Residues can go on building up for thousands, so even a growth that isn't marked as still changing may later fall, or stop. By-products never return, one with a metal, Si or B but no C or H leaves no faster than its vapour pressure in that functional allows (where it isn't also a reactant, and the calculated solids and 100 Pa of O2 can make it up; RPBE's is often many powers of ten above the others', and can give false etching), and the face keeps its structure. In a cycle, residues stay on top and block the face, and a solid that their chemical potentials favour is only noted. The precursor was also run by itself, on the steps that all its cycles on this face share, and once more with its metal's carbides, nitrides, oxides and phosphides free to grow and one atomic layer of the film within reach. Any carbon of its own can also become graphite, with no barrier, in a third such run, and in no other. In those three its own O, and its N except on a nitride, are crowded as its other fragments are. No other solid has a surface of its own, so the model can miss the growth of an oxide that ends a real window. The cycles ended sooner only where they repeated exactly, or were very slow to integrate. Any others are marked as still changing if their deposit varied by over 5% plus 0.005 atoms a nm² in the last 30, unless they swing. A swing's mean can depend on the time steps. The metal and each calculated compound of the film's two elements can grow, with no barrier to nucleation or to mixing, though a bare metal atom reaches a compound only through its pure solid, and one atomic layer of the earlier film can react in each cycle, or in the whole of a reactant's run by itself. Many windows rest on that depth. Si or B that nothing takes up stays adsorbed, so its dose limits itself by assumption. Bare foreign adatoms that are under 1e-20 a site name no solid, unless the face also holds islands of them, or bare carbon chains.", "crowding": "A fragment's binding weakens as in DFT's layers of it, or of one with the same two or more atoms other than H, and steeply beyond the densest, which a small cell can make too sharp for a large ligand. Any other, and NH3, is raised by the layer's spreading pressure times its van der Waals footprint, and if it's volatile by at most its binding. Any attraction in DFT's layers is left out, unless single atoms gather into islands. A gas with a calculated vapour pressure counts as volatile above 1e-4 Pa, a sharp switch that can itself start or stop the growth. Only this cycle's own layers lend their curves, so another cycle on this face may crowd the same fragment differently. A molecule that may lie on top of the layer takes almost no room, so one that evaporates slowly can pile up past a layer. A metal complex's saddle is raised as its reactants are, and any other by the mean of its two sides. There are no hydrogen bonds between unlike species, so NH3 and H2O are hindered too much. In 5678 of our rev-vdW-DF2 calculations of a fragment or a saddle in a layer of another, made after this rule was chosen, the mean rise was 0.52 eV, and 0.80 eV by this rule, whose mean error was 0.50 eV (77% of the rises' mean size). 40% of those layers were of O, CO, Cl or F, and 75% on pure metals. A full layer can jam, since a step's products need their whole size in it, which can give a false lack of growth. Growth can be very sensitive to those sizes: making one residue 7% smaller cut one cycle's a hundredfold, and giving fragments that differ only in H their own sizes, in place of one, moved some onsets by over 200 K, in several functionals alike. The model also assumes that H crowds only H, that bare metal atoms crowd only each other, that a co-reactant's own O, N, halogen, Si, B, Al or Zn species crowd only each other (but for O beside a halide or oxide precursor), and that all the rest crowd each other. In DFT's layers those groups do crowd each other. The assumption stands in for a real layer's defects and for reactions on top of it, so the groups' amounts can add up to more than a real face holds. One further run has a single group. Where a layer was calculated in two cells, and its lone fragment binds more strongly in the wider one than in the narrower, that gain is left out, as is any smaller repulsion."}, "checks_against_measurements": ["This model missed our pass mark against published processes (70% of each outcome right, and temperatures within 50 K, better than guessing their median and 75% in order). So did an earlier version, whose cases guided its changes. It ran at its own doses, on flat faces, and is fitted to no case, but wasn't built blind to any. Growth counted, self-limited or not, at any temperature that the paper tried, unless one foreign solid stayed favoured. The figures are rev-vdW-DF2's. Its new cases are too few for a pass. Of 6 processes that grew the metal, it grew it in 3, but all of those are just old cases with one more dose. In 6 that grew an oxide or a nitride, it grew no metal, but nothing else either. For 7 precursors, its temperatures of decomposition were a mean 219 K from the published ones (42% of the absolute temperature; +162 K with its sign), or 120 K (23%; +40 K) if their carbon can become graphite, against 85 K for guessing their median. Many of the published ones are only upper bounds, and one is disputed. On the old cases, which are no test of the changes, it grew the metal in 19 of the 24 that did (RPBE in 4, and rev-vdW-DF2 in 2 if every adsorbate crowds every other), and wrongly in 3 of the 11 that didn't. It was off by 78 K (16%; +58 K) in 18 lowest reported temperatures of growth, against 47 K for guessing, and by 267 K (50%; +255 K) in 8 of decomposition, or 126 K (24%; +37 K) with graphite, against 86 K. Temperatures outside 50 to 650 °C count as those ends, and without graphite 9 of the 15 precursors didn't decompose below 650 °C. Most of the processes that grew the metal burn the ligands of Ru, Rh or Ir, and none confirms the model's growth from a chloride, or of a silicide or an aluminide.", "The model also missed our pass mark on published processes for Co, Cu, Ni, Pt, W and four nitrides, with no silicide or aluminide among them. They were listed beforehand, but the model was then changed after runs on closely related cycles, and a few weren't calculated. In rev-vdW-DF2 it grew the metal in 13 of 15 that did (7 if every adsorbate crowds every other, and 4 in RPBE), though two of those were only a Cu precursor's own decomposition. The count stayed at 13 until more of nitrogen's steps were added, which made it 14, but that came after these results had been seen, so the gain is no test. It grew the metal in just 2 of 12 more that had been set aside as poorer tests. It grew a conducting nitride in 2 of 10 that did, and only from 450 °C. Of 28 that gave an oxide, another nitride or nothing, it wrongly grew the conductor in 11 (4 with that crowding), and nothing in 14. With O₂ or O₃ as the only co-reactant, all 12 processes of Co, Cu, Ni and W really gave oxides, but it gave the metal in 7. It was off by a mean 122 K (23% of the absolute temperature; +89 K with its sign) in 11 lowest reported temperatures of growth, most of all on the nitrides, against 79 K for guessing their median. In 11 temperatures of decomposition, many only bounds and none on Cu or Ni, it was off by 264 K (51%; +264 K), or 135 K (26%; +84 K) with graphite, against 66 K. Those figures count as 650 °C the 2 that didn't grow below that, and the 7 that didn't decompose (1 with graphite).", "Against the tabulated enthalpies of 26 whole reactions of 12 precursors (halides, carbonyls and RuO₄), for each molecule of precursor, the mean absolute error was 1.57 eV (47% of the mean size) in rev-vdW-DF2, 1.59 (47%) in r²SCAN+rVV10, 1.94 (57%) in optB88-vdW and 1.76 (52%) in RPBE. Every one was too far uphill in every method, so the methods' spread doesn't show this error. VASP repeated three of them in all but RPBE, and was a further 0.05 to 0.36 eV uphill (2% to 13% of the error). In rev-vdW-DF2, 93 differences between them of over 0.3 eV (5.1 on average) were 15% off, and 95% had the right sign. So rev-vdW-DF2 missed our pass mark (0.5 eV and 15%). For 3 that burn two precursors' ligands, the mean absolute error was 5.53 eV (8.9% of the mean size) in rev-vdW-DF2, 4.46 (7.1%) in r²SCAN+rVV10, 5.67 (9.1%) in optB88-vdW and 4.88 (7.8%) in RPBE. So rev-vdW-DF2 missed our pass mark (the same).", "Against 15 barriers of small molecules on Ru, Rh, Ir and NiAl, derived from measurements (three are those of functionals that match molecular beams, one of them RPBE), the mean absolute error was 0.41 eV (46% of the mean size) in rev-vdW-DF2, 0.50 (55%) in r²SCAN+rVV10, 0.35 (39%) in optB88-vdW and 0.16 (18%) in RPBE. On average rev-vdW-DF2 put the 7 from the gas 0.56 eV (77%) too low, the 5 splittings on the surface 0.29 eV (31%) too low and the 3 recombinations 0.28 eV (22%) too high. In rev-vdW-DF2, 29 differences between them of over 0.2 eV (0.87 on average) were 58% off, and 86% had the right sign. So rev-vdW-DF2 missed our pass mark (0.2 eV and 25%, with differences under 50% off and 85% right in sign). RPBE met it. Trends between faces are barely tested. No measured case had a halogen, a precursor or a large ligand, or was on Mo or a silicide.", "Against 9 binding energies of H, O and small molecules on Ru, Rh and Ir, derived from measurements, the mean absolute error was 0.33 eV (29% of the mean size) in rev-vdW-DF2, 0.49 (43%) in r²SCAN+rVV10, 0.33 (29%) in optB88-vdW and 0.29 (25%) in RPBE. In rev-vdW-DF2, all of them were too strong. RPBE's error is mostly that of NH₃ and two alkanes, which it binds too weakly or not at all. In rev-vdW-DF2, 7 differences between them of over 0.2 eV (0.61 on average) were 25% off, and 100% had the right sign. So rev-vdW-DF2 missed our pass mark (0.2 eV and 25%, with differences under 50% off and 85% right in sign). Trends between faces are barely tested. No measured case had a halogen, a precursor or a large ligand, or was on Mo or a compound."], "this_network": {"fragments": 78, "steps": {"with a saddle": 112, "with no saddle on their lowest proposed path": 3, "with an estimated top": 3, "dropped, since a fragment of theirs falls apart by itself": 3, "left out for want of a value": 1}, "layers": 18, "left_out": ["SiCl* + H* → HCl* + Si*"]}, "how_steps_are_given": "Each functional's list is the reaction energy and the barrier (electronic, in eV), and log10 of the rate constant per second at 200, 300 and 400 °C. All are for the bare face, and count from reactants that lie apart, so crowding changes them. A rate is the constant times each reactant's coverage, and a landing's is for one site at its dose's pressure. The bonds and the prefactor are rev-vdW-DF2's, and the prefactor goes with the electronic barrier at 300 °C. The lists of fastest steps rank only scissions, chosen transfers and desorption, and not additions or most other reverse steps, which may be faster.", "cycle": {"simulation": "rev-vdW-DF2's at 400 °C", "outcome": "self-limited growth, with solid TiN favoured", "its last cycle's balance for each Ti atom, to two figures, without traces but with side reactions, which an endless supply of gas can make huge": "6 Ti(N(CH3)2)4(g) + 300 SiHCl3(g) → 0.0067 Ti5Si4(s) + 0.8 TiSi2(s) + 0.17 TiSi(s) + 5 TiCl4(g) + 0.82 HN(CH3)2(g) + 1.7 CH3NCH2(g) + 300 SiCl2(g) + 1.6 C2H4(g) + 0.67 C2H2(g) + 21 HCN(g) + 24 H2(g) + 17 CH4(g) + 290 HCl(g) + 0.29 NH3(g)", "route": "One closed route along that cycle's net flows, for one unit of TiSi2. Others run beside it, so its net reaction needn't be the balance. On balance this route takes up no H2.", "net": {"reaction": "Ti(N(CH3)2)4(g) + 2 SiHCl3(g) → TiSi2(s) + 4 HCN(g) + 4 CH4(g) + 6 HCl(g)", "electronic energy, and free energy at 200, 300 and 400 °C with each gas at 1 bar, in eV": {"rev-vdW-DF2": [9.79, 1.45, -0.07, -1.59], "r²SCAN+rVV10": [10.7, 2.36, 0.84, -0.68], "optB88-vdW": [10.23, 1.89, 0.37, -1.15], "RPBE": [7.79, -0.55, -2.08, -3.59]}, "agreement": "The functionals disagree on the sign at 300 °C, where they differ by up to 2.92 eV, or 348% of its mean size.", "by_other_methods": {"about": "Enthalpy at 298 K, partly from measurement. The gases and the solid's free atoms are in each method, in Gaussians, with rev-vdW-DF2's vibrations. The atoms condense by their elements' measured enthalpies of sublimation (CRC Handbook, 2000), and a compound forms from its elements in rev-vdW-DF2. It has no spin–orbit coupling, whose lowering of a heavy atom would put deposition further downhill. No rate or simulation uses it. Against the tabulated enthalpies of 12 reductions of gaseous halides and oxides by H₂, the mean absolute error was 0.46 eV (20% of the mean size) in ωB97M-V, 0.55 (23%) in ωB97M(2) and 0.35 (15%) in CCSD(T). So ωB97M-V missed our pass mark (0.5 eV and 15%). On the 26 reactions by which the slabs' methods were checked, the mean absolute error was 0.72 eV (21% of the mean size) in ωB97M-V, 0.85 (25%) in ωB97M(2) and 0.32 (9.4%) in CCSD(T). On the 3 that burn ligands, the mean absolute error was 1.68 eV (2.7% of the mean size) in ωB97M-V, 1.68 (2.7%) in ωB97M(2) and 0.32 (2.1%) in CCSD(T) (on the 1 that gave a value). No scored case had Rh or Ir.", "enthalpy_at_25_°C_eV": {"CCSD(T)": 7.5, "ωB97M-V": 7.61, "ωB97M(2)": 7.51}}}, "doses": [{"dose": "Ti(N(CH3)2)4", "sum": "Ti(N(CH3)2)4(g) + Si* → TiSi(s) + 4 HCN(g) + 10 H2(g) + 2 C2*", "steps": [{"step": "Ti(N(CH3)2)4(g) → Ti(N(CH3)2)4*", "rev-vdW-DF2": [-2.84, 0.0, 3.7, 3.7, 3.7], "r²SCAN+rVV10": [-3.1, 0.0, 3.7, 3.7, 3.7], "optB88-vdW": [-2.9, 0.0, 3.7, 3.7, 3.7], "RPBE": [0.13, 0.13, -10.2, -9.7, -9.3]}, {"step": "Ti(N(CH3)2)4* → Ti(N(CH3)2)3* + N(CH3)2*", "note": "Its lowest proposed path had no saddle. Any further barrier is the height of a pose on that path over the lowest one.", "rev-vdW-DF2": [-1.56, 0.12, 12.7, 12.9, 13.1], "r²SCAN+rVV10": [-1.53, 0.2, 11.9, 12.3, 12.6], "optB88-vdW": [-1.58, 0.03, 13.0, 13.1, 13.1], "RPBE": [-2.05, 0.0, 13.0, 13.1, 13.1], "log10_prefactor": 14.0}, {"step": "Ti(N(CH3)2)3* → Ti(N(CH3)2)2* + N(CH3)2*", "rev-vdW-DF2": [-0.16, 1.09, 0.9, 3.0, 4.4], "r²SCAN+rVV10": [-0.09, 1.2, -0.2, 2.0, 3.6], "optB88-vdW": [-0.15, 1.05, 1.4, 3.4, 4.7], "RPBE": [-0.3, 1.05, 1.3, 3.3, 4.7], "bonds_at_the_saddle": "Ti–N 2.89 Å", "log10_prefactor": 12.5}, {"step": "Ti(N(CH3)2)2* → Ti(CH3NCH2)(N(CH3)2)* + H*", "rev-vdW-DF2": [0.17, 0.48, 8.2, 8.8, 9.3], "r²SCAN+rVV10": [0.2, 0.53, 7.6, 8.3, 8.9], "optB88-vdW": [0.17, 0.55, 7.4, 8.2, 8.8], "RPBE": [0.21, 0.66, 6.2, 7.2, 7.9], "bonds_at_the_saddle": "C–H 1.77 Å", "log10_prefactor": 13.0}, {"step": "Ti(CH3NCH2)(N(CH3)2)* → Ti(N(CH3)2)* + CH3NCH2*", "rev-vdW-DF2": [0.89, 1.59, -4.1, -1.2, 0.8], "r²SCAN+rVV10": [0.96, 1.82, -6.5, -3.2, -0.9], "optB88-vdW": [0.96, 1.65, -4.8, -1.8, 0.3], "RPBE": [1.04, 1.82, -6.5, -3.2, -0.9], "bonds_at_the_saddle": "Ti–N 2.77 Å", "log10_prefactor": 12.8}, {"step": "Ti(N(CH3)2)* → Ti(CH3NCH2)* + H*", "rev-vdW-DF2": [0.27, 0.58, 7.7, 8.6, 9.2], "r²SCAN+rVV10": [0.29, 0.6, 7.5, 8.4, 9.0], "optB88-vdW": [0.28, 0.64, 7.1, 8.0, 8.7], "RPBE": [0.26, 0.63, 7.2, 8.1, 8.8], "bonds_at_the_saddle": "C–H 1.53 Å", "log10_prefactor": 13.7}, {"step": "Ti(CH3NCH2)* → Ti* + CH3NCH2*", "note": "Its lowest proposed path had no saddle. Any further barrier is the height of a pose on that path over the lowest one.", "rev-vdW-DF2": [0.35, 0.7, 5.8, 7.1, 8.1], "r²SCAN+rVV10": [0.35, 0.72, 5.6, 7.0, 8.0], "optB88-vdW": [0.38, 0.69, 5.8, 7.2, 8.2], "RPBE": [0.56, 0.78, 5.0, 6.5, 7.5], "log10_prefactor": 13.3}, {"step": "N(CH3)2* → CH3NCH2* + H*", "times": "2", "rev-vdW-DF2": [-0.03, 1.08, 1.3, 3.1, 4.3], "r²SCAN+rVV10": [-0.08, 1.05, 1.7, 3.4, 4.6], "optB88-vdW": [0.04, 1.2, 0.1, 2.1, 3.4], "RPBE": [0.3, 1.47, -2.8, -0.4, 1.4], "bonds_at_the_saddle": "C–H 1.64 Å", "log10_prefactor": 12.6}, {"step": "CH3NCH2* → CH3NCH* + H*", "times": "4", "rev-vdW-DF2": [0.11, 0.6, 8.6, 9.5, 10.1], "r²SCAN+rVV10": [0.14, 0.67, 7.8, 8.9, 9.6], "optB88-vdW": [0.14, 0.66, 8.0, 9.0, 9.7], "RPBE": [0.22, 0.7, 7.5, 8.5, 9.3], "bonds_at_the_saddle": "C–H 1.68 Å", "log10_prefactor": 14.7}, {"step": "CH3NCH* → CH3NC* + H*", "times": "4", "rev-vdW-DF2": [0.45, 0.75, 7.5, 8.7, 9.5], "r²SCAN+rVV10": [0.56, 0.85, 6.4, 7.8, 8.7], "optB88-vdW": [0.44, 0.8, 7.0, 8.3, 9.2], "RPBE": [0.41, 0.71, 7.9, 9.0, 9.8], "bonds_at_the_saddle": "C–H 1.67 Å", "log10_prefactor": 15.3}, {"step": "CH3NC* → CH2NC* + H*", "times": "4", "rev-vdW-DF2": [0.5, 0.84, 4.7, 6.0, 6.9], "r²SCAN+rVV10": [0.54, 0.87, 4.4, 5.7, 6.7], "optB88-vdW": [0.49, 0.9, 4.1, 5.5, 6.5], "RPBE": [0.56, 1.02, 2.7, 4.4, 5.5], "bonds_at_the_saddle": "C–H 1.74 Å", "log10_prefactor": 13.4}, {"step": "CH2NC* → CN* + CH2*", "times": "4", "rev-vdW-DF2": [-0.79, 0.99, 2.7, 4.4, 5.7], "r²SCAN+rVV10": [-0.95, 1.01, 2.5, 4.3, 5.5], "optB88-vdW": [-0.74, 1.0, 2.6, 4.3, 5.6], "RPBE": [-0.48, 1.2, 0.5, 2.6, 4.1], "bonds_at_the_saddle": "N–C 2.00 Å", "log10_prefactor": 13.1}, {"step": "CH2* → CH* + H*", "times": "4", "rev-vdW-DF2": [0.16, 0.8, 5.6, 7.0, 7.9], "r²SCAN+rVV10": [0.13, 0.88, 4.8, 6.2, 7.3], "optB88-vdW": [0.1, 0.83, 5.3, 6.7, 7.6], "RPBE": [0.25, 0.82, 5.4, 6.7, 7.7], "bonds_at_the_saddle": "C–H 1.66 Å", "log10_prefactor": 13.9}, {"step": "CH* → C* + H*", "times": "4", "rev-vdW-DF2": [0.74, 1.53, -1.9, 0.7, 2.6], "r²SCAN+rVV10": [0.84, 1.72, -4.0, -1.0, 1.1], "optB88-vdW": [0.7, 1.61, -2.8, 0.0, 2.0], "RPBE": [0.85, 1.56, -2.3, 0.4, 2.3], "bonds_at_the_saddle": "C–H 1.71 Å", "log10_prefactor": 14.2}, {"step": "CN* + H* → HCN*", "times": "4", "rev-vdW-DF2": [-0.13, 0.58, 7.3, 8.4, 9.2], "r²SCAN+rVV10": [-0.14, 0.62, 6.9, 8.1, 8.9], "optB88-vdW": [-0.24, 0.59, 7.3, 8.4, 9.2], "RPBE": [-0.23, 0.44, 8.8, 9.6, 10.2], "bonds_at_the_saddle": "C–H 1.54 Å", "log10_prefactor": 13.5}, {"step": "HCN* → HCN(g)", "times": "4", "rev-vdW-DF2": [2.09, 2.09, -4.6, -0.8, 1.8], "r²SCAN+rVV10": [2.2, 2.2, -5.7, -1.8, 1.0], "optB88-vdW": [2.12, 2.12, -4.9, -1.0, 1.6], "RPBE": [1.32, 1.32, 3.7, 6.0, 7.6], "log10_prefactor": 17.6}, {"step": "2 C* → C2*", "times": "2", "rev-vdW-DF2": [-0.7, 0.98, 2.5, 4.3, 5.5], "r²SCAN+rVV10": [-0.61, 1.2, 0.1, 2.3, 3.9], "optB88-vdW": [-0.44, 1.04, 1.8, 3.7, 5.0], "RPBE": [-0.84, 0.9, 3.3, 5.0, 6.1], "bonds_at_the_saddle": "C–C 2.20 Å", "log10_prefactor": 12.9}, {"step": "2 H* → H2*", "times": "10", "rev-vdW-DF2": [0.09, 0.53, 7.7, 8.7, 9.4], "r²SCAN+rVV10": [0.08, 0.51, 8.0, 8.9, 9.5], "optB88-vdW": [0.07, 0.58, 7.2, 8.2, 9.0], "RPBE": [0.02, 0.5, 8.0, 8.9, 9.6], "bonds_at_the_saddle": "H–H 1.12 Å", "log10_prefactor": 13.3}, {"step": "H2* → H2(g)", "times": "10", "rev-vdW-DF2": [0.39, 0.39, 10.4, 10.9, 11.3], "r²SCAN+rVV10": [0.43, 0.43, 9.9, 10.5, 11.0], "optB88-vdW": [0.38, 0.38, 10.4, 11.0, 11.3], "RPBE": [0.17, 0.17, 12.7, 12.8, 12.9], "log10_prefactor": 14.3}, {"step": "Ti* → Ti(s)", "reaction_energy_eV": {"rev-vdW-DF2": -0.28, "r²SCAN+rVV10": -0.21, "optB88-vdW": -0.27, "RPBE": -0.27}}, {"step": "1/2 Ti(s) + Si* → 1/2 TiSi2(s)", "times": "2", "reaction_energy_eV": {"rev-vdW-DF2": -0.21, "r²SCAN+rVV10": -0.22, "optB88-vdW": -0.13, "RPBE": -0.18}}, {"step": "TiSi2(s) → TiSi(s) + Si*", "reaction_energy_eV": {"rev-vdW-DF2": -0.51, "r²SCAN+rVV10": -0.6, "optB88-vdW": -0.61, "RPBE": -0.53}}]}, {"dose": "SiHCl3", "sum": "TiSi(s) + 2 SiHCl3(g) + Si* → TiSi2(s) + 2 SiCl2* + 2 HCl(g)", "steps": [{"step": "SiHCl3(g) → SiHCl3*", "times": "2", "rev-vdW-DF2": [-0.97, 0.0, 4.8, 4.8, 4.8], "r²SCAN+rVV10": [-1.0, 0.0, 4.8, 4.8, 4.8], "optB88-vdW": [-1.03, 0.0, 4.8, 4.8, 4.8], "RPBE": [-0.01, 0.0, 1.1, 1.3, 1.4]}, {"step": "SiHCl3* → SiCl3* + H*", "times": "2", "note": "In DFT further bonds parted beyond its top.", "rev-vdW-DF2": [-1.33, 0.16, 12.4, 12.5, 12.6], "r²SCAN+rVV10": [-1.21, 0.27, 11.1, 11.5, 11.8], "optB88-vdW": [-1.24, 0.17, 12.2, 12.4, 12.5], "RPBE": [-1.06, 0.18, 12.1, 12.3, 12.4], "bonds_at_the_saddle": "Si–H 1.65 Å", "log10_prefactor": 13.9}, {"step": "SiCl3* → SiCl2* + Cl*", "times": "2", "rev-vdW-DF2": [-1.16, 0.05, 12.2, 12.3, 12.4], "r²SCAN+rVV10": [-1.36, 0.1, 11.7, 11.9, 12.1], "optB88-vdW": [-1.16, 0.04, 12.3, 12.4, 12.5], "RPBE": [-1.16, 0.07, 12.0, 12.2, 12.3], "bonds_at_the_saddle": "Si–Cl 2.76 Å", "log10_prefactor": 12.8}, {"step": "TiSi(s) + Si* → TiSi2(s)", "reaction_energy_eV": {"rev-vdW-DF2": 0.51, "r²SCAN+rVV10": 0.6, "optB88-vdW": 0.61, "RPBE": 0.53}}, {"step": "Cl* + H* → HCl(g)", "times": "2", "note": "No minimum was found for HCl*, whose pieces stand for it.", "rev-vdW-DF2": [2.25, 2.25, -8.7, -4.5, -1.7], "r²SCAN+rVV10": [2.33, 2.33, -9.5, -5.2, -2.3], "optB88-vdW": [2.33, 2.33, -9.5, -5.2, -2.2], "RPBE": [1.76, 1.76, -3.4, -0.2, 2.0], "log10_prefactor": 15.3}]}, {"dose": "H2", "sum": "2 SiCl2* + 10 H2(g) + 2 C2* → 4 CH4(g) + 4 HCl(g) + 2 Si*", "steps": [{"step": "SiCl2* → SiCl* + Cl*", "times": "2", "rev-vdW-DF2": [-0.21, 0.01, 12.2, 12.3, 12.3], "r²SCAN+rVV10": [-0.21, 0.02, 12.1, 12.2, 12.2], "optB88-vdW": [-0.27, 0.01, 12.3, 12.3, 12.4], "RPBE": [-0.42, 0.01, 12.3, 12.3, 12.3], "bonds_at_the_saddle": "Si–Cl 2.56 Å", "log10_prefactor": 12.4}, {"step": "H2(g) → H2*", "times": "10", "rev-vdW-DF2": [-0.39, 0.0, 5.8, 5.7, 5.7], "r²SCAN+rVV10": [-0.43, 0.0, 5.8, 5.7, 5.7], "optB88-vdW": [-0.38, 0.0, 5.8, 5.7, 5.7], "RPBE": [-0.17, 0.0, 5.8, 5.7, 5.7]}, {"step": "SiCl* → Cl* + Si*", "times": "2", "rev-vdW-DF2": [-1.02, 0.01, 12.1, 12.1, 12.1], "r²SCAN+rVV10": [-0.97, 0.02, 12.0, 12.0, 12.0], "optB88-vdW": [-1.07, 0.01, 12.1, 12.1, 12.1], "RPBE": [-0.91, 0.02, 12.0, 12.0, 12.1], "bonds_at_the_saddle": "Si–Cl 2.11 Å", "log10_prefactor": 12.2}, {"step": "H2* → 2 H*", "times": "10", "rev-vdW-DF2": [-0.09, 0.43, 8.0, 8.7, 9.1], "r²SCAN+rVV10": [-0.08, 0.42, 8.2, 8.8, 9.2], "optB88-vdW": [-0.07, 0.51, 7.2, 8.0, 8.5], "RPBE": [-0.02, 0.48, 7.6, 8.3, 8.8], "bonds_at_the_saddle": "H–H 1.12 Å", "log10_prefactor": 12.5}, {"step": "C2* + H* → CHC*", "times": "2", "rev-vdW-DF2": [-0.15, 0.78, 5.1, 6.6, 7.6], "r²SCAN+rVV10": [-0.16, 0.83, 4.6, 6.1, 7.2], "optB88-vdW": [-0.17, 0.81, 4.7, 6.2, 7.3], "RPBE": [-0.21, 0.79, 5.0, 6.5, 7.5], "bonds_at_the_saddle": "C–H 1.62 Å", "log10_prefactor": 13.4}, {"step": "CHC* + H* → CH2C*", "times": "2", "rev-vdW-DF2": [-0.49, 0.59, 6.8, 7.9, 8.7], "r²SCAN+rVV10": [-0.53, 0.59, 6.7, 7.9, 8.7], "optB88-vdW": [-0.55, 0.59, 6.8, 7.9, 8.7], "RPBE": [-0.68, 0.53, 7.4, 8.5, 9.2], "bonds_at_the_saddle": "C–H 1.72 Å", "log10_prefactor": 13.1}, {"step": "CH2C* + H* → CH2CH*", "times": "2", "rev-vdW-DF2": [-0.22, 0.53, 8.0, 8.9, 9.6], "r²SCAN+rVV10": [-0.28, 0.55, 7.8, 8.8, 9.5], "optB88-vdW": [-0.22, 0.58, 7.5, 8.5, 9.3], "RPBE": [-0.25, 0.54, 7.9, 8.9, 9.5], "bonds_at_the_saddle": "C–H 1.68 Å", "log10_prefactor": 13.6}, {"step": "CH2CH* → C2H2* + H*", "times": "2", "rev-vdW-DF2": [0.13, 0.69, 6.6, 7.7, 8.5], "r²SCAN+rVV10": [0.15, 0.69, 6.6, 7.7, 8.5], "optB88-vdW": [0.13, 0.73, 6.2, 7.3, 8.2], "RPBE": [0.15, 0.8, 5.4, 6.7, 7.6], "bonds_at_the_saddle": "C–H 1.49 Å", "log10_prefactor": 13.8}, {"step": "C2H2* → 2 CH*", "times": "2", "rev-vdW-DF2": [-0.04, 1.14, 2.0, 4.0, 5.4], "r²SCAN+rVV10": [-0.25, 1.14, 2.0, 4.0, 5.4], "optB88-vdW": [-0.15, 1.13, 2.1, 4.0, 5.4], "RPBE": [0.13, 1.25, 0.9, 3.1, 4.6], "bonds_at_the_saddle": "C–C 2.20 Å", "log10_prefactor": 14.0}, {"step": "CH* + H* → CH2*", "times": "4", "rev-vdW-DF2": [-0.16, 0.63, 6.7, 7.8, 8.7], "r²SCAN+rVV10": [-0.13, 0.75, 5.5, 6.8, 7.8], "optB88-vdW": [-0.1, 0.73, 5.7, 7.0, 8.0], "RPBE": [-0.25, 0.57, 7.4, 8.4, 9.2], "bonds_at_the_saddle": "C–H 1.66 Å", "log10_prefactor": 13.4}, {"step": "CH2* + H* → CH3*", "times": "4", "rev-vdW-DF2": [-0.02, 0.78, 4.4, 5.9, 6.9], "r²SCAN+rVV10": [-0.04, 0.8, 4.1, 5.7, 6.7], "optB88-vdW": [-0.06, 0.77, 4.5, 5.9, 7.0], "RPBE": [-0.19, 0.7, 5.2, 6.6, 7.5], "bonds_at_the_saddle": "C–H 1.67 Å", "log10_prefactor": 12.7}, {"step": "CH3* + H* → CH4*", "times": "4", "rev-vdW-DF2": [-0.33, 0.63, 7.4, 8.5, 9.3], "r²SCAN+rVV10": [-0.35, 0.66, 7.1, 8.3, 9.1], "optB88-vdW": [-0.35, 0.63, 7.4, 8.5, 9.4], "RPBE": [-0.51, 0.54, 8.4, 9.3, 10.0], "bonds_at_the_saddle": "C–H 1.75 Å", "log10_prefactor": 14.1}, {"step": "CH4* → CH4(g)", "times": "4", "rev-vdW-DF2": [0.44, 0.44, 9.9, 10.6, 11.0], "r²SCAN+rVV10": [0.51, 0.51, 9.2, 10.0, 10.5], "optB88-vdW": [0.46, 0.46, 9.8, 10.4, 10.9], "RPBE": [0.04, 0.04, 13.0, 13.1, 13.1], "log10_prefactor": 14.5}, {"step": "Cl* + H* → HCl(g)", "times": "4", "values": "as above"}]}]}, "competing_reactions": {"fastest_steps_of_each_reactant_and_ligand": {"Ti(N(CH3)2)4*": [{"step": "Ti(N(CH3)2)4* → Ti(N(CH3)2)3* + N(CH3)2*", "values": "as above"}, {"step": "Ti(N(CH3)2)4* + H* → Ti(N(CH3)2)3* + HN(CH3)2*", "note": "Its top isn't a converged saddle, but is held where a learned potential's was.", "rev-vdW-DF2": [-1.8, 0.84, 6.1, 7.7, 8.8], "r²SCAN+rVV10": [-1.89, 0.93, 5.2, 6.9, 8.1], "optB88-vdW": [-1.79, 0.81, 6.5, 8.0, 9.0], "RPBE": [-2.37, 0.42, 10.7, 11.4, 12.0], "log10_prefactor": 15.1}, {"step": "Ti(N(CH3)2)4* → Ti(CH3NCH2)(N(CH3)2)3* + H*", "rev-vdW-DF2": [-0.34, 0.91, 5.1, 6.5, 7.5], "r²SCAN+rVV10": [-0.29, 1.0, 4.1, 5.7, 6.8], "optB88-vdW": [-0.29, 0.99, 4.2, 5.8, 6.9], "RPBE": [-0.21, 1.08, 3.4, 5.1, 6.3], "bonds_at_the_saddle": "C–H 1.65 Å", "log10_prefactor": 14.5}, {"step": "Ti(N(CH3)2)4* → Ti(N(CH3)2)4(g)", "rev-vdW-DF2": [2.84, 2.84, -4.7, 0.3, 3.8], "r²SCAN+rVV10": [3.1, 3.1, -7.5, -2.0, 1.9], "optB88-vdW": [2.9, 2.9, -5.3, -0.2, 3.4], "RPBE": [-0.13, 0.0, 13.0, 13.1, 13.1], "log10_prefactor": 25.3}], "SiHCl3*": [{"step": "SiHCl3* → SiCl3* + H*", "values": "as above"}, {"step": "SiHCl3* → SiHCl2* + Cl*", "rev-vdW-DF2": [-2.17, 0.18, 11.0, 11.3, 11.6], "r²SCAN+rVV10": [-2.09, 0.22, 10.6, 11.0, 11.3], "optB88-vdW": [-2.15, 0.2, 10.8, 11.1, 11.4], "RPBE": [-1.89, 0.23, 10.4, 10.8, 11.1], "bonds_at_the_saddle": "Cl–Si 2.17 Å", "log10_prefactor": 12.9}, {"step": "SiHCl3* → SiHCl3(g)", "rev-vdW-DF2": [0.97, 0.97, 6.6, 8.2, 9.3], "r²SCAN+rVV10": [1.0, 1.0, 6.3, 7.9, 9.1], "optB88-vdW": [1.03, 1.03, 5.9, 7.7, 8.9], "RPBE": [0.01, 0.01, 13.0, 13.1, 13.1], "log10_prefactor": 16.7}], "H2*": [{"step": "H2* → H2(g)", "values": "as above"}, {"step": "H2* → 2 H*", "values": "as above"}], "N(CH3)2*": [{"step": "N(CH3)2* → CH3NCH2* + H*", "values": "as above"}]}, "the_precursor_alone": {"about": "One dose and purge of the precursor on the clean face at 400 °C, in rev-vdW-DF2's simulation.", "gases_given_off_less_taken_up_per_nm2": {"H2(g)": 30, "HCN(g)": 11, "Ti(N(CH3)2)4(g)": -3.2, "HN(CH3)2(g)": 0.52, "CH3NCH2(g)": 0.22}, "left_on_each_nm2": {"C2*": 6.3, "Si*": 2.5, "N*": 0.75, "SiN(CH3)2*": 0.23}, "one_of_its_routes": "2/3 TiSi2(s) + Ti(N(CH3)2)4(g) → 1/3 Ti5Si4(s) + 4 HCN(g) + 10 H2(g) + 2 C2*", "steps": [{"step": "Ti(N(CH3)2)4(g) → Ti(N(CH3)2)4*", "values": "as above"}, {"step": "Ti(N(CH3)2)4* → Ti(N(CH3)2)3* + N(CH3)2*", "values": "as above"}, {"step": "Ti(N(CH3)2)3* → Ti(N(CH3)2)2* + N(CH3)2*", "values": "as above"}, {"step": "Ti(N(CH3)2)2* → Ti(CH3NCH2)(N(CH3)2)* + H*", "values": "as above"}, {"step": "Ti(CH3NCH2)(N(CH3)2)* → Ti(N(CH3)2)* + CH3NCH2*", "values": "as above"}, {"step": "Ti(N(CH3)2)* → Ti(CH3NCH2)* + H*", "values": "as above"}, {"step": "Ti(CH3NCH2)* → Ti* + CH3NCH2*", "values": "as above"}, {"step": "N(CH3)2* → CH3NCH2* + H*", "times": "2", "values": "as above"}, {"step": "CH3NCH2* → CH3NCH* + H*", "times": "4", "values": "as above"}, {"step": "CH3NCH* → CH3NC* + H*", "times": "4", "values": "as above"}, {"step": "CH3NC* → CH2NC* + H*", "times": "4", "values": "as above"}, {"step": "CH2NC* → CN* + CH2*", "times": "4", "values": "as above"}, {"step": "CH2* → CH* + H*", "times": "4", "values": "as above"}, {"step": "CH* → C* + H*", "times": "4", "values": "as above"}, {"step": "CN* + H* → HCN*", "times": "4", "values": "as above"}, {"step": "HCN* → HCN(g)", "times": "4", "values": "as above"}, {"step": "2 C* → C2*", "times": "2", "values": "as above"}, {"step": "2 H* → H2*", "times": "10", "values": "as above"}, {"step": "H2* → H2(g)", "times": "10", "values": "as above"}, {"step": "Ti* → Ti(s)", "values": "as above"}, {"step": "5/6 TiSi2(s) → 1/6 Ti5Si4(s) + Si*", "times": "2", "reaction_energy_eV": {"rev-vdW-DF2": -0.44, "r²SCAN+rVV10": -0.5, "optB88-vdW": -0.53, "RPBE": -0.46}}, {"step": "1/2 Ti(s) + Si* → 1/2 TiSi2(s)", "times": "2", "values": "as above"}]}, "by_thermodynamics": {"about": "Each reactant's most favourable overall reaction by itself or with the film, whatever its rate, among the calculated solids and this network's gases, by rev-vdW-DF2's free energy at 300 °C.", "Ti(N(CH3)2)4": {"reaction": "11/3 TiSi2(s) + Ti(N(CH3)2)4(g) → 22/3 SiC(s) + 2/3 TiC(s) + 4 TiN(s) + 12 H2(g)", "electronic energy, and free energy at 200, 300 and 400 °C with each gas at 1 bar, in eV": {"rev-vdW-DF2": [-8.92, -16.74, -17.83, -18.94], "r²SCAN+rVV10": [-9.59, -17.41, -18.49, -19.6], "optB88-vdW": [-10.24, -18.06, -19.14, -20.25], "RPBE": [-4.33, -12.15, -13.23, -14.34]}, "agreement": "The functionals agree on the sign at 300 °C, where they differ by up to 5.91 eV, or 34% of its mean size."}, "SiHCl3": {"reaction": "3/4 TiSi2(s) + SiHCl3(g) → 5/2 Si(s) + 3/4 TiCl4(g) + 1/2 H2(g)", "electronic energy, and free energy at 200, 300 and 400 °C with each gas at 1 bar, in eV": {"rev-vdW-DF2": [-0.21, -0.34, -0.36, -0.38], "r²SCAN+rVV10": [-0.17, -0.3, -0.32, -0.34], "optB88-vdW": [-0.52, -0.65, -0.67, -0.7], "RPBE": [-0.19, -0.32, -0.34, -0.36]}, "agreement": "The functionals agree on the sign at 300 °C, where they differ by up to 0.35 eV, or 83% of its mean size."}, "H2": "none"}, "decomposition_in_the_gas": {"method": "Single points in Gaussian bases in our DFT code, on PBE0-D3(BJ) structures, for the single steps that a search with the learned potential OrbMol-v2 found likeliest. Saddles have transition-state theory's rates, and bonds that break without one a ceiling, from rejoining at every collision. The rates are for 10 Pa of the vapour in 100 Pa of N2, and are forward ones alone, so less is lost where the products rejoin. Surfaces, chains and routes of several steps aren't counted, and can be far faster. Against 5 measured rates of silanes' and aluminium alkyls' eliminations at high pressure, the rates were off by a mean factor of 18.1 in ωB97M-V, 19.8 in PBE0-D3(BJ) and 86.0 in r²SCAN-D4. As free-energy barriers, in ωB97M-V, 8 differences between them of over 0.2 eV (0.68 on average) were 29% off, and 100% had the right sign. So ωB97M-V missed our pass mark (tenfold, with differences under 50% off and 85% right in sign). No transition metal's rate was checked, nor the slowing at low pressure. These rates aren't in the simulation.", "Ti(N(CH3)2)4": {"fastest_at_400_°C": "Ti(N(CH3)2)4 → Ti(CH3NCH2)(N(CH3)2)2 + HN(CH3)2", "log10 of the calculated channels' forward rate per second at 200, 300 and 400 °C": {"ωB97M-V": [-4.0, -1.0, 1.2], "PBE0-D3(BJ)": [-3.4, 0.4, 2.3], "r²SCAN-D4": [-4.3, -0.2, 2.1], "ωB97M(2)": [-3.9, -0.7, 1.4], "CCSD(T)": [-4.5, -0.7, 1.4]}}, "SiHCl3": {"fastest_at_400_°C": "SiHCl3 → SiCl2 + HCl", "log10 of the calculated channels' forward rate per second at 200, 300 and 400 °C": {"ωB97M-V": [-18.0, -12.5, -8.6], "PBE0-D3(BJ)": [-16.2, -11.0, -7.4], "r²SCAN-D4": [-15.6, -10.5, -7.0], "ωB97M(2)": [-18.8, -13.1, -9.2], "CCSD(T)": [-18.4, -12.8, -8.9]}}, "H2": {"fastest_at_400_°C": "H2 → 2 H", "log10 of a ceiling on the calculated channels' forward rate per second at 200, 300 and 400 °C": {"ωB97M-V": [-39.8, -31.6, -25.8], "PBE0-D3(BJ)": [-38.0, -30.1, -24.5], "r²SCAN-D4": [-39.4, -31.3, -25.6], "ωB97M(2)": [-39.8, -31.6, -25.8], "CCSD(T)": [-40.2, -31.9, -26.1]}}}}, "simulated_growth": {"about": "Simulated every 25 °C. Growth is the metal's atoms a nm² in the last cycle, and counts from 0.15. It's unlimited, as in chemical vapour deposition, if it's over 30 or if a dose of the precursor by itself still deposits over a quarter as much after 200 to 1,900 s of it, on the shared steps, which lack any traps or routes that this cycle's add. That deposit may then still be changing, by tenfold or more. What one reactant deposits otherwise is named at about that share, and etching is a net loss of the metal. Such rates assume an endless supply of gas. Self-limited growth needn't be saturated, since the cycle may clear the residues that stop a reactant by itself. A window is where growth is self-limited, the metal's share of the deposit is within 9 at.% of the film's, the precursor doesn't go on depositing with its residues, and no foreign solid is named. One is named only if it's favoured at the end of every dose (in unlimited growth, of the precursor's), among the elements and the incomplete set of compounds, nearly all binary, that were calculated. The face also has to hold over one atom a nm² of each of its foreign elements, even if only in whole ligands, so a solid may be favoured within a window too. Of several, the one that gains most for each of its atoms is named, though another may be more stable. All four functionals put every checked deposition from a halide, a carbonyl or RuO4 too far uphill, by about half of its enthalpy's mean size, so a lack of growth, or etching, may be false even where they agree.", "doubt": "The precursor's carbon has no sink in the model's main runs, so any that stays shuts the face, and limits the growth by assumption. A lack of deposition by the precursor alone, or a window's upper end, is therefore no sign that it's stable. In the other limit, if its carbon can also become graphite with no barrier, which may be too easy, the precursor alone first goes on depositing at 375 °C in rev-vdW-DF2. Only bare C atoms and chains become graphite, so any other fragments can jam the face, and delay that by over 100 K. Up to 400 °C the film is etched as TiCl4 in only some functionals (350 °C in rev-vdW-DF2; 300 to 400 °C in optB88-vdW), so that may be their error. Near or below the simulated amounts of N*, DFT's layers rebuild the face or react, so their saturation is unsure, and a real face may go on reacting.", "rev-vdW-DF2": {"outcomes": {"50 to 75 °C": "no growth of TiSi2, with solid TiN favoured", "100 to 325 °C": "no growth of TiSi2, with solid Si3N4 favoured", "350 °C": "etching, with solid TiN favoured", "375 to 400 °C": "self-limited growth, with solid TiN favoured", "425 to 450 °C": "etching, with solid TiN favoured", "475 °C": "etching, with solid TiN favoured; a dose converts or removes nearly all of the main solid within reach, so the amounts may depend on that assumed depth", "500 to 650 °C": "etching, with solid C favoured; a dose converts or removes nearly all of the main solid within reach, so the amounts may depend on that assumed depth"}, "°C": [100, 150, 200, 250, 300, 350, 400], "Ti in a cycle": [0, 0, 0, 0.049, 0.014, -0.15, 0.29], "Si in a cycle": [0, 0, 0.0077, 0.097, 0.028, -0.3, 0.51], "Ti from the precursor alone, with no sink for its carbon": [0, 0, 0, 0.025, 0, 0, 0], "Ti from the precursor alone, if its residues can form solids, and its carbon graphite, with no barrier": [0, 0, 0, 0.028, 0.0065, 0.0081, 30], "still_changing_in_the_last_cycle": "250 to 375 °C", "earlier_cycles_that_did_grow_where_the_last_doesn't,_if_ten_or_more": {"250 °C": 22, "275 °C": 34, "300 °C": 31, "325 °C": 37}, "C left in broken ligands by its first dose": [3.7, 11, 11, 11, 11, 13, 13], "at_325_°C_where_the_cycles_give_no_growth": {"left_on_each_nm2": {"N*": 16, "Si*": 6.0, "Cl*": 1.2, "SiCl2*": 0.18}}}, "r²SCAN+rVV10": {"outcomes": {"50 °C": "no growth of TiSi2, with solid TiN favoured", "75 °C": "no growth of TiSi2, with solid SiC favoured", "100 to 125 °C": "no growth of TiSi2, with solid TiN favoured", "150 to 475 °C": "no growth of TiSi2, with solid Si3N4 favoured", "500 °C": "self-limited growth, with solid TiN favoured", "525 °C": "no growth of TiSi2, with solid TiN favoured", "550 to 600 °C": "etching, with solid TiN favoured", "625 °C": "etching, with solid Si3N4 favoured; a dose converts or removes nearly all of the main solid within reach, so the amounts may depend on that assumed depth", "650 °C": "etching; a dose converts or removes nearly all of the main solid within reach, so the amounts may depend on that assumed depth"}, "°C": [100, 150, 200, 250, 300, 350, 400], "Ti in a cycle": [0, 0, 0, 0, 0.036, 0.017, 0], "Si in a cycle": [0, 0, 0, 0, 0.072, 0.037, 0.0089], "Ti from the precursor alone, with no sink for its carbon": [0, 0, 0, 0, 0.0078, 0.0085, 0], "Ti from the precursor alone, if its residues can form solids, and its carbon graphite, with no barrier": [0, 0, 0, 0, 0.0089, 0.013, 0], "still_changing_in_the_last_cycle": "150 and 325 to 375 °C", "earlier_cycles_that_did_grow_where_the_last_doesn't,_if_ten_or_more": {"325 °C": 18, "350 °C": 33, "375 °C": 21, "400 °C": 19}, "C left in broken ligands by its first dose": [3.4, 4.2, 11, 11, 11, 11, 11], "at_400_°C_where_the_cycles_give_no_growth": {"left_on_each_nm2": {"N*": 16, "Si*": 13}, "most_limiting_step": "NH2* + H* → NH3*, in the dose and purge of H2. Its barrier on the bare face is 0.98 eV. Made ten times faster both ways, it raises the growth a few cycles later from 0.0045 to 0.011, the most of 38 tried that pile up no residue. Over the last 20 of 200 more cycles the mean growth is 0.025 with that haste, and 0.0045 without."}}, "optB88-vdW": {"outcomes": {"50 °C": "no growth of TiSi2, with solid SiC favoured", "75 to 150 °C": "no growth of TiSi2, with solid TiN favoured", "175 to 225 °C": "no growth of TiSi2, with solid Si3N4 favoured", "250 to 275 °C": "no growth of TiSi2, with solid TiN favoured", "300 to 350 °C": "etching, with solid TiN favoured", "375 to 400 °C": "etching, with solid TiN favoured; a dose converts or removes nearly all of the main solid within reach, so the amounts may depend on that assumed depth", "425 to 450 °C": "etching, with solid Si3N4 favoured; a dose converts or removes nearly all of the main solid within reach, so the amounts may depend on that assumed depth", "475 °C": "etching; a dose converts or removes nearly all of the main solid within reach, so the amounts may depend on that assumed depth", "500 to 650 °C": "etching, with solid C favoured; a dose converts or removes nearly all of the main solid within reach, so the amounts may depend on that assumed depth"}, "°C": [100, 150, 200, 250, 300, 350, 400], "Ti in a cycle": [0, 0, 0, 0.038, -0.23, -1.6, -5.0], "Si in a cycle": [-0.02, 0, 0, 0.067, -0.47, -3.1, -10], "Ti from the precursor alone, with no sink for its carbon": [0, 0, 0, 0, 0.027, 0, 0], "Ti from the precursor alone, if its residues can form solids, and its carbon graphite, with no barrier": [0, 0, 0, 0.007, 0.02, 0.0053, 11], "still_changing_in_the_last_cycle": "250 to 275 and 375 °C", "where_the_film_loses_almost_only_Si,_which_can't_last": "75 to 125 °C", "earlier_cycles_that_did_grow_where_the_last_doesn't,_if_ten_or_more": {"275 °C": 22}, "C left in broken ligands by its first dose": [4.3, 11, 11, 11, 11, 11, 14], "at_275_°C_where_the_cycles_give_no_growth": {"left_on_each_nm2": {"N*": 14, "SiCl2*": 2.4, "Si*": 1.9, "Cl*": 1.3}, "most_limiting_step": "None was confirmed. Making Cl* + H* → HCl(g) ten times faster both ways raises the growth a few cycles later from 0.011 to 0.038, the most of 5 tried that pile up no residue, but that gain fades. Over the last 20 of 200 more cycles the mean growth is 0.013 with that haste, and -0.018 without. No other step was followed so long."}}, "RPBE": {"outcomes": {"50 to 575 °C": "no growth of TiSi2", "600 to 650 °C": "etching"}, "°C": [100, 150, 200, 250, 300, 350, 400], "Ti in a cycle": [0, 0, 0, 0, 0, -0.0065, -0.012], "Si in a cycle": [0.01, 0, 0, 0, 0, -0.013, -0.023], "Ti from the precursor alone, with no sink for its carbon": [0, 0, 0, 0, 0, 0, 0], "Ti from the precursor alone, if its residues can form solids, and its carbon graphite, with no barrier": [0, 0, 0, 0, 0, 0, 0], "still_changing_in_the_last_cycle": "125 °C", "C left in broken ligands by its first dose": [0, 0, 0, 0, 0, 0, 0], "at_400_°C_where_the_cycles_give_no_growth": {"left_on_each_nm2": {"Si*": 9.9}}}, "rev-vdW-DF2, if every adsorbate crowds every other": {"50 to 75 °C": "no growth of TiSi2", "100 °C": "no growth of TiSi2, with solid TiN favoured", "125 to 150 °C": "no growth of TiSi2, with solid TiC favoured", "175 °C": "no growth of TiSi2, with solid SiC favoured", "200 °C": "no growth of TiSi2, with solid Si3N4 favoured", "225 to 275 °C": "no growth of TiSi2, with solid TiN favoured", "300 °C": "no growth of TiSi2, with solid Si3N4 favoured", "325 to 350 °C": "no growth of TiSi2, with solid TiN favoured", "375 to 400 °C": "self-limited growth, off the film's composition, with solid TiN favoured", "425 to 575 °C": "self-limited growth, with solid C favoured", "600 to 625 °C": "self-limited growth", "650 °C": "etching"}, "rev-vdW-DF2, if a metal atom can join or leave the film with one halogen, as at a kink": {"50 to 75 °C": "no growth of TiSi2, with solid TiN favoured", "100 to 300 °C": "no growth of TiSi2, with solid Si3N4 favoured", "325 °C": "etching, with solid Si3N4 favoured", "350 to 400 °C": "etching, with solid TiN favoured", "425 to 450 °C": "etching, with solid Si3N4 favoured; a dose converts or removes nearly all of the main solid within reach, so the amounts may depend on that assumed depth", "475 °C": "etching; a dose converts or removes nearly all of the main solid within reach, so the amounts may depend on that assumed depth", "500 to 650 °C": "etching, with solid C favoured; a dose converts or removes nearly all of the main solid within reach, so the amounts may depend on that assumed depth"}}, "one_simulated_cycle": {"about": "Cycle 100 of rev-vdW-DF2's simulation at 400 °C, on each nm². Only the largest amounts are given.", "doses": [{"dose": "Ti(N(CH3)2)4", "gases_given_off_less_taken_up": {"H2(g)": 15, "HCN(g)": 5.5, "Ti(N(CH3)2)4(g)": -1.7, "HN(CH3)2(g)": 0.16, "CH3NCH2(g)": 0.16}, "left_after_its_purge": {"N*": 8.9, "Si*": 3.6, "C2*": 3.1, "TiCl3*": 0.76, "SiN(CH3)2*": 0.76, "TiCl2*": 0.32}, "change_in_solids": {"TiSi(s)": 3.2, "TiSi2(s)": -1.5}}, {"dose": "SiHCl3", "gases_given_off_less_taken_up": {"SiHCl3(g)": -87, "SiCl2(g)": 86, "HCl(g)": 78, "H2(g)": 5.4, "TiCl4(g)": 1.4, "HCN(g)": 0.36, "CH3NCH2(g)": 0.32}, "left_after_its_purge": {"N*": 8.9, "C2*": 3.2, "SiCl2*": 1.7, "Si*": 1.6, "TiCl3*": 0.94, "Cl*": 0.78}, "change_in_solids": {"TiSi(s)": -4.0, "TiSi2(s)": 2.8, "Ti5Si4(s)": -0.033}}, {"dose": "H2", "gases_given_off_less_taken_up": {"H2(g)": -13, "CH4(g)": 5.0, "HCl(g)": 4.1, "C2H4(g)": 0.46, "HCN(g)": 0.22, "C2H2(g)": 0.19, "NH3(g)": 0.083}, "left_after_its_purge": {"N*": 8.6, "Si*": 4.5, "TiCl3*": 0.77, "TiCl2*": 0.31, "Cl*": 0.055}, "change_in_solids": {"TiSi2(s)": -1.1, "TiSi(s)": 0.81, "Ti5Si4(s)": 0.023}}]}, "simulated_window_up_to_400_°C": {"rev-vdW-DF2": "none", "r²SCAN+rVV10": "none", "optB88-vdW": "none", "RPBE": "none", "agreement": "No functional has one.", "rev-vdW-DF2, if every adsorbate crowds every other": "none", "rev-vdW-DF2, if the steps whose tops weren't found have no barrier": "none", "rev-vdW-DF2, if a metal atom can join or leave the film with one halogen, as at a kink": "none", "self-limited growth, without the window's other conditions": {"rev-vdW-DF2": "375 to 400 °C", "r²SCAN+rVV10": "none", "optB88-vdW": "none", "RPBE": "none"}}}